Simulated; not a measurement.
{"formula": "Cs3AgSi4", "space_group": "Pmmn", "property": "spin–orbit splittings at the band edges", "method": {"name": "r²SCAN with spin–orbit coupling", "program": "dft", "known_error": "In our tests on 11 semiconductors with no atom heavier than tellurium, r²SCAN's split-off energies were typically 5% under the measured ones (in Carrier and Wei, arXiv:cond-mat/0403409), while its gaps are usually too narrow, and its spin splittings have had only one test against measurement (Sakano et al., arXiv:1205.3005)."}, "notes": ["The bands, and so the gap, were made self-consistent with spin–orbit coupling, with no atom moved.", "The crystal has an inversion, which with time reversal keeps every level twofold, so no band's spins are split.", "Coordinates of k are in the reciprocal axes of the conventional cell.", "The remaining notes are on the crystal's structure and ground state.", "In an intermetallic compound, boride, carbide or silicide of a transition metal, the gap in r²SCAN can be too wide as well as too narrow."], "structure": {"origin_choice": 2, "cell": {"a": 7.22, "b": 12.993, "c": 6.095}, "sites": [["Cs", "2a", 0.25, 0.25, 0.0684], ["Cs", "4e", 0.25, 0.0188, 0.6529], ["Ag", "2b", 0.25, 0.75, 0.7999], ["Si", "4e", 0.25, 0.6521, 0.1688], ["Si", "4f", 0.5756, 0.25, 0.5718]], "relaxed_in": "r²SCAN", "starting_structure": "a guess, made by putting other elements into another crystal's structure, and relaxing or resizing it with learned potentials"}, "values": {"r²SCAN_gap_without_the_coupling_eV": 1.4, "r²SCAN_gap_with_the_coupling_eV": 1.39, "valence_top_at": "near k = (0.27, 0.03, 0)", "conduction_bottom_at": "zone-boundary point k = (0.5, 0.5, 0)", "valence_spin_splitting_meV": 0, "valence_spin_splitting_coefficient_α_eV_Å": 0, "conduction_spin_splitting_meV": 0, "conduction_spin_splitting_coefficient_α_eV_Å": 0}, "ground_state": {"method": "r²SCAN", "program": "dft", "energy_above_hull_meV_per_atom": 0, "magnetic_order": "none"}, "notes_on_the_results": {"notes": ["Without the coupling, neither edge is a threefold level that lies clear of the other bands, so no split-off energy is given."]}, "run_times": {"this_property": ["r²SCAN+SOC single point with band energies (16 atoms, 18 k-points, with a search for the band edges over many further k-points): 21 s on 16 vCPUs (AMD EPYC)."]}}